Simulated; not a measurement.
{"material": "amorphous SiO₂/largely crystalline HfO₂ with an oxide layer of 50% Ho and 50% W", "family": "dipole layers between amorphous silica and largely crystalline hafnia", "design": {"dopant": "W", "codopant": "Ho", "share": 50}, "added_cations_1e14_per_cm2": {"Ho": 3.63, "W": 3.63}, "method": "Learned potentials made this structure. NEP89 quenched the two films, and PET-MAD relaxed them, and then, with every mass set to 25 u, melted the middle of the stack at 5000 K, held it at 3200 K for 4.5 ps, cooled it to 1400 K in 9 ps and then to 100 K, and relaxed it. r²SCAN in our DFT code at 500 eV (PAW, Γ point, dipole correction) then relaxed it for up to 12 steps, towards 0.12 eV/Å. Atoms tagged 0 stayed where the potentials put them, and those tagged 2 moved as one body. The undoped stacks' and crystalline oxides' values were calculated beforehand in our DFT code, with the same PAW files. A threshold shift is the vacuum step of a blank, which is the same stack with a layer of HfO₂, less this stack's. The learned potential is poor for open 4f shells, so it melted Y in place of Ho, and only the DFT relaxation tells the two apart. There Ho is trivalent, with its 4f electrons held in the core, so their levels are left out of the gap.", "check_against_measurements": "This method missed its check: for six elements, differences between mean shifts were 0.32 V off, where 0.25 was allowed and predicting no change gives 0.44. That supports a large change's direction, and not its size. The other quantities are unchecked. No measured shift was compared for Ho. No measured shift was compared for W.", "limits": "There is no silicon channel, gate metal or fixed charge, and the layer was put at the interface by hand. The potentials have no explicit long-range electrostatics. PET-MAD's energies favour large dipoles more than r²SCAN's do, so it probably exaggerates differences between layers. The slab's free faces can set its gap. The melt's height is fixed by an assumed volume for each oxide, which the added thickness mostly repeats.", "note": "This is one small glass. Its step scatters from glass to glass by 0.6 to 1.2 V, depending on the layer, so only the mean of many is a prediction. A state's shares are as our DFT code divides it among the atoms, and another division would give other shares.", "caution": "Some of these results are doubtful; see the notes after them.", "zero_of_the_shifts": "The blank only adds HfO₂ to HfO₂, which should shift nothing, yet its vacuum step lies 0.26 ± 0.05 V from that of the stack with no layer, for an unknown cause. So the zero of these shifts is unsure by about that much, and those from the blank were mostly more negative than the measured ones. This layer's mean shift is negative from the blank and positive from the stack with no layer, so the calculation doesn't show which way it moves a threshold.", "threshold_shift_of_all_cells_V": {"mean": -0.226, "standard_error": 0.082, "cells": 126, "mean_from_the_stack_with_no_layer": 0.037}, "r2SCAN": {"vacuum_step_hafnia_less_silica_eV": -1.791, "slab_gap_eV": 3.785, "highest_filled_state_shares": {"O": 0.95, "Si": 0.03, "Hf": 0.01, "Ho": 0.01, "W": 0.0}, "lowest_empty_state_shares": {"O": 0.38, "Si": 0.02, "Hf": 0.05, "Ho": 0.0, "W": 0.54}, "threshold_shift_V": 0.495, "largest_force_left_eV_per_angstrom": 0.08, "dopants": {"Ho": {"effective_coordination_number": 5.55, "oxygen_bond_angstrom": 2.285, "share_of_its_oxygens_on_Si": 0.18, "share_of_its_oxygens_on_Hf": 0.82}, "W": {"effective_coordination_number": 4.54, "oxygen_bond_angstrom": 1.847, "share_of_its_oxygens_on_Si": 0.43, "share_of_its_oxygens_on_Hf": 0.38}}, "Si_O_Si_bridges": 41, "oxygens_on_one_Si": 14, "O_O_bonds": 0}, "structure_from_the_learned_potentials": {"cell_angstrom": [10.5, 10.5, 30.0], "elements": "O O Si O O O O Si O O O Si O O O Si O Si Si O O O O O O O Si O Si Si O O O Si O O Si O Si O Si O O O O Si O O Si O Si O O O O Si O O Si O O Si Si O O Si Si O Si Si O O O O Hf O O O O O O O O O Hf Hf O Hf Hf O O Hf O Hf O O O Hf O Hf Hf O O O O O O Hf Hf O O O Hf Hf O O Hf O Hf O O Hf O O O Hf O O O O Hf Hf O Hf O O O Hf O O O O Hf Hf O O Ho Ho O O O O O O O Ho W W O O O Ho O W W O O O O O", "tags": "10001001100001100100101100100110101011111001100111110011100001001111001122121112221222121112211211212121222122111212121122221221111222112111212111111111111111111111111111", "positions_angstrom": [[6.186, 8.664, 10.05], [10.329, 9.98, 5.61], [3.38, 1.358, 6.313], [6.757, 5.049, 8.507], [0.793, 9.069, 10.014], [6.169, 8.656, 5.809], [4.841, 9.188, 7.992], [3.248, 9.572, 13.587], [4.763, 5.606, 18.223], [3.032, 5.545, 5.384], [8.821, 7.913, 5.686], [7.364, 7.682, 6.353], [7.902, 3.769, 6.538], [8.29, 7.665, 10.952], [2.452, 2.734, 10.116], [0.332, 0.782, 6.428], [10.494, 8.426, 7.718], [3.828, 2.292, 9.387], [10.331, 9.633, 8.807], [9.469, 2.91, 8.534], [8.851, 4.639, 10.42], [4.723, 3.605, 9.134], [4.738, 6.555, 9.3], [4.603, 1.439, 10.565], [10.488, 4.592, 6.83], [1.016, 7.548, 5.419], [10.025, 3.725, 9.809], [3.54, 8.05, 6.047], [9.413, 3.357, 6.973], [5.925, 8.364, 14.955], [6.244, 1.173, 12.633], [0.295, 0.471, 8.032], [9.193, 3.918, 15.372], [10.304, 8.426, 6.088], [4.543, 8.75, 14.212], [1.853, 0.997, 5.992], [2.131, 9.398, 10.883], [6.549, 9.502, 15.975], [4.729, 1.549, 12.208], [1.274, 1.844, 16.227], [1.494, 2.052, 11.236], [9.912, 2.078, 6.106], [6.963, 6.157, 6.049], [4.169, 2.997, 12.774], [0.732, 4.702, 9.289], [3.625, 4.202, 6.151], [1.872, 6.428, 7.55], [2.411, 8.814, 12.388], [7.715, 8.398, 9.538], [3.444, 8.845, 10.08], [5.468, 5.043, 9.486], [0.015, 2.58, 10.844], [3.558, 1.579, 7.92], [3.666, 2.724, 5.461], [3.849, 0.41, 12.928], [4.767, 8.249, 9.347], [1.827, 0.484, 11.104], [4.324, 0.111, 5.846], [2.386, 6.914, 6.066], [5.187, 4.408, 6.518], [7.48, 7.823, 7.952], [7.645, 4.557, 11.504], [4.714, 9.126, 6.39], [2.556, 3.998, 7.374], [7.885, 5.698, 12.586], [7.578, 1.903, 13.211], [10.224, 5.153, 15.055], [8.886, 1.032, 13.43], [6.7, 4.818, 6.895], [1.29, 4.928, 7.786], [6.145, 4.858, 10.94], [8.774, 9.632, 9.313], [6.377, 5.74, 24.551], [1.127, 8.494, 22.79], [1.205, 3.573, 20.329], [1.118, 5.767, 22.599], [3.31, 7.109, 20.367], [9.343, 0.14, 18.568], [4.62, 8.709, 18.152], [4.63, 8.496, 22.779], [4.629, 0.521, 22.594], [6.377, 0.49, 24.546], [0.095, 5.72, 16.538], [2.874, 5.742, 24.545], [9.879, 9.614, 23.088], [8.125, 1.777, 24.183], [3.058, 4.383, 20.937], [8.126, 7.026, 24.181], [1.185, 0.351, 20.385], [2.674, 9.436, 20.924], [5.666, 7.034, 15.879], [4.627, 1.779, 24.177], [4.625, 3.245, 22.788], [8.079, 0.064, 20.283], [6.418, 9.63, 21.034], [9.876, 8.179, 24.615], [5.863, 7.177, 20.126], [8.139, 3.782, 19.954], [6.374, 8.182, 24.602], [4.657, 8.867, 20.18], [4.626, 7.031, 24.172], [7.074, 2.528, 14.668], [6.374, 2.931, 24.612], [8.673, 7.772, 17.389], [1.122, 3.242, 22.788], [9.874, 5.737, 24.551], [8.132, 8.491, 22.79], [10.4, 1.74, 17.831], [9.872, 4.361, 23.081], [9.873, 2.929, 24.608], [6.835, 4.423, 16.737], [9.79, 4.126, 20.997], [8.589, 9.768, 16.943], [2.873, 4.362, 23.081], [1.43, 3.216, 18.331], [2.88, 8.181, 24.602], [5.473, 0.063, 17.657], [9.88, 0.489, 24.56], [10.022, 6.483, 18.216], [4.765, 0.334, 19.496], [2.874, 2.93, 24.608], [2.88, 9.614, 23.077], [8.132, 0.515, 22.603], [4.628, 5.766, 22.595], [0.721, 8.065, 18.966], [1.125, 1.778, 24.18], [2.881, 0.49, 24.544], [7.134, 9.63, 18.559], [8.84, 3.139, 18.078], [10.432, 1.93, 19.988], [4.665, 5.566, 20.229], [6.376, 4.362, 23.082], [8.123, 3.238, 22.788], [1.123, 7.028, 24.179], [0.831, 5.653, 19.714], [7.344, 1.889, 20.175], [8.124, 5.765, 22.599], [1.429, 7.316, 20.656], [6.19, 4.23, 20.771], [10.433, 9.562, 16.162], [1.122, 0.519, 22.599], [2.432, 1.899, 20.761], [6.383, 9.614, 23.077], [4.005, 5.84, 16.296], [9.936, 9.777, 20.992], [9.751, 8.726, 12.975], [6.642, 7.082, 18.071], [4.655, 2.114, 20.676], [1.602, 0.442, 18.408], [1.648, 2.45, 12.824], [3.383, 3.735, 16.299], [9.116, 1.28, 16.219], [2.454, 5.055, 11.894], [2.682, 7.143, 16.53], [9.604, 6.425, 14.175], [2.0, 9.194, 16.895], [2.677, 4.152, 13.299], [2.872, 2.361, 17.278], [3.718, 5.252, 14.315], [1.079, 4.59, 14.302], [3.99, 2.711, 18.642], [0.182, 0.658, 14.565], [2.191, 9.895, 14.758], [7.725, 2.989, 16.331], [8.58, 7.45, 12.882], [7.136, 8.09, 13.84], [8.319, 5.656, 19.003], [6.666, 1.684, 17.18], [3.745, 0.785, 16.752], [7.79, 3.129, 12.19]]}, "structure_after_r2SCAN": {"cell_angstrom": [10.5, 10.5, 30.0], "elements": "O O Si O O O O Si O O O Si O O O Si O Si Si O O O O O O O Si O Si Si O O O Si O O Si O Si O Si O O O O Si O O Si O Si O O O O Si O O Si O O Si Si O O Si Si O Si Si O O O O Hf O O O O O O O O O Hf Hf O Hf Hf O O Hf O Hf O O O Hf O Hf Hf O O O O O O Hf Hf O O O Hf Hf O O Hf O Hf O O Hf O O O Hf O O O O Hf Hf O Hf O O O Hf O O O O Hf Hf O O Ho Ho O O O O O O O Ho W W O O O Ho O W W O O O O O", "tags": "10001001100001100100101100100110101011111001100111110011100001001111001122121112221222121112211211212121222122111212121122221221111222112111212111111111111111111111111111", "positions_angstrom": [[6.201, 8.653, 10.049], [10.329, 9.98, 5.61], [3.38, 1.358, 6.313], [6.757, 5.049, 8.507], [0.79, 9.013, 9.972], [6.169, 8.656, 5.809], [4.841, 9.188, 7.992], [3.328, 9.519, 13.384], [4.93, 5.758, 17.779], [3.032, 5.545, 5.384], [8.821, 7.913, 5.686], [7.364, 7.682, 6.353], [7.902, 3.769, 6.538], [8.352, 7.517, 10.749], [2.474, 2.611, 10.078], [0.332, 0.782, 6.428], [10.494, 8.426, 7.718], [3.867, 2.271, 9.35], [10.331, 9.633, 8.807], [9.469, 2.91, 8.534], [8.886, 4.734, 10.355], [4.723, 3.605, 9.134], [4.714, 6.574, 9.253], [4.716, 1.378, 10.416], [10.488, 4.592, 6.83], [1.016, 7.548, 5.419], [10.029, 3.751, 9.795], [3.54, 8.05, 6.047], [9.413, 3.357, 6.973], [6.074, 8.427, 14.593], [6.355, 1.0, 12.457], [0.295, 0.471, 8.032], [9.363, 4.013, 14.951], [10.304, 8.426, 6.088], [4.645, 8.702, 13.912], [1.853, 0.997, 5.992], [2.105, 9.367, 10.839], [6.657, 9.628, 15.544], [4.857, 1.451, 12.043], [1.419, 2.006, 15.766], [1.491, 2.027, 11.207], [9.912, 2.078, 6.106], [6.963, 6.157, 6.049], [4.334, 2.899, 12.645], [0.765, 4.693, 9.289], [3.625, 4.202, 6.151], [1.872, 6.428, 7.55], [2.405, 8.708, 12.3], [7.715, 8.404, 9.482], [3.45, 8.897, 10.042], [5.446, 5.067, 9.462], [0.038, 2.641, 10.853], [3.558, 1.579, 7.92], [3.666, 2.724, 5.461], [3.91, 0.319, 12.657], [4.771, 8.26, 9.341], [1.682, 0.423, 11.162], [4.324, 0.111, 5.846], [2.386, 6.914, 6.066], [5.187, 4.408, 6.518], [7.48, 7.823, 7.952], [7.642, 4.594, 11.403], [4.714, 9.126, 6.39], [2.556, 3.998, 7.374], [7.939, 5.627, 12.582], [7.693, 1.841, 12.849], [10.436, 5.216, 14.693], [9.045, 1.043, 13.032], [6.7, 4.818, 6.895], [1.29, 4.928, 7.786], [6.133, 4.976, 10.915], [8.769, 9.651, 9.309], [6.469, 5.907, 24.04], [1.219, 8.661, 22.279], [1.308, 3.748, 19.815], [1.21, 5.934, 22.088], [3.384, 7.269, 19.873], [9.451, 0.32, 18.1], [4.728, 8.861, 17.694], [4.723, 8.663, 22.267], [4.721, 0.688, 22.082], [6.469, 0.657, 24.035], [0.22, 5.807, 16.181], [2.966, 5.909, 24.034], [9.971, 9.781, 22.577], [8.217, 1.944, 23.672], [3.161, 4.538, 20.433], [8.218, 7.193, 23.669], [1.289, 0.525, 19.887], [2.763, 9.598, 20.423], [5.882, 7.122, 15.548], [4.719, 1.946, 23.666], [4.717, 3.412, 22.277], [8.176, 0.222, 19.792], [6.511, 9.807, 20.541], [9.968, 8.346, 24.104], [5.946, 7.356, 19.701], [8.213, 3.946, 19.467], [6.466, 8.349, 24.091], [4.745, 9.042, 19.707], [4.718, 7.198, 23.661], [7.234, 2.582, 14.256], [6.466, 3.098, 24.101], [8.787, 7.941, 16.934], [1.214, 3.409, 22.276], [9.966, 5.904, 24.04], [8.225, 8.658, 22.279], [10.538, 1.902, 17.356], [9.964, 4.528, 22.569], [9.965, 3.096, 24.097], [6.892, 4.47, 16.248], [9.875, 4.276, 20.483], [8.692, 9.955, 16.479], [2.965, 4.529, 22.569], [1.546, 3.384, 17.842], [2.972, 8.348, 24.09], [5.591, 0.214, 17.192], [9.972, 0.656, 24.048], [10.072, 6.637, 17.778], [4.871, 0.509, 19.017], [2.966, 3.098, 24.096], [2.972, 9.781, 22.565], [8.224, 0.682, 22.091], [4.72, 5.933, 22.084], [0.836, 8.234, 18.453], [1.217, 1.945, 23.668], [2.973, 0.657, 24.033], [7.247, 9.728, 18.11], [8.977, 3.305, 17.616], [10.562, 2.087, 19.508], [4.767, 5.738, 19.75], [6.469, 4.53, 22.571], [8.215, 3.405, 22.277], [1.216, 7.195, 23.668], [0.909, 5.838, 19.259], [7.456, 2.046, 19.67], [8.216, 5.932, 22.087], [1.515, 7.503, 20.171], [6.273, 4.379, 20.293], [10.534, 9.684, 15.749], [1.214, 0.686, 22.087], [2.544, 2.059, 20.277], [6.475, 9.781, 22.566], [4.194, 5.957, 15.866], [10.042, 9.913, 20.491], [9.788, 8.788, 12.664], [6.763, 7.32, 17.67], [4.72, 2.303, 20.174], [1.742, 0.597, 17.917], [1.753, 2.425, 12.773], [3.524, 3.868, 15.764], [9.303, 1.419, 15.745], [2.661, 4.892, 11.581], [2.838, 7.214, 16.115], [9.894, 6.487, 13.794], [2.012, 9.19, 16.567], [2.914, 4.158, 13.074], [3.01, 2.508, 16.773], [3.98, 5.398, 13.863], [1.328, 4.689, 14.025], [4.076, 2.91, 18.17], [0.378, 0.764, 14.152], [2.331, 9.957, 14.552], [7.884, 3.1, 15.888], [8.718, 7.428, 12.62], [7.264, 8.137, 13.497], [8.364, 5.826, 18.534], [6.901, 1.724, 16.751], [3.953, 1.018, 16.238], [7.706, 3.041, 11.779]]}, "notes_on_the_results": {"known_limit": "Where our DFT code holds a lanthanide's 4f shell in the core, it uses pslibrary's PAW files with an added f projector. That projector was set by agreement with VASP, so a repeat in VASP isn't wholly independent. "}, "run_times": ["melt and quench of 2 cells with the learned potential PET-MAD, 64 runs (170 atoms): 2,266 to 6,085 s each on 4 vCPUs (AMD EPYC, Intel Xeon).", "r²SCAN relaxation in our DFT code, 127 runs (170 atoms): 151 to 2,371 s each on 16 vCPUs (AMD EPYC, Intel Xeon).", "HSE06 single point in our DFT code, 4 runs (170 atoms): 523 to 592 s each on 16 vCPUs (AMD EPYC)."]}